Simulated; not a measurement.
{"title": "Next cycle's ligand exchange, on α-cristobalite SiO₂(101) with 4.9 single silanols per nm²: first ZnMe₂ binds at O–H and loses Me as CH₄; then H₂O replaces the grafted group's Me with OH, releasing CH₄; and in this step Ti(OMe)₄ monomer binds at the grafted group's O–H and loses OMe as MeOH", "sort": "next cycle's ligand exchange", "process": "Steps of this sort occur in a precursor's half-cycle of atomic layer deposition. These molecules and this surface are one of many combinations that were calculated for comparison, and need not be a working process.", "equation": "Zn–O–H* + Ti(OMe)₄ → Zn–O–Ti(OMe)₃* + MeOH", "notation": "A star marks what is bound to the surface. The atoms before a grafted atom count the surface's hydrogens that its ligands have taken, and it may be bonded to more. Me is methyl and OMe is methoxo. Ti(OMe)₄ arrives as a monomer. Such compounds can form dimers or chains, and the energies leave out what it takes to part those.", "surface": "α-cristobalite SiO₂(101) with 4.9 single silanols per nm², carrying the product of O–H* + ZnMe₂ → O–ZnMe* + CH₄, and then of O–ZnMe* + H₂O → O–Zn(OH)* + CH₄. Its Zn atom is bonded to one O and one OH of the face's own", "molecules": ["ZnMe₂, dimethylzinc", "H₂O, water", "Ti(OMe)₄, tetramethoxotitanium", "MeOH, methanol"], "series": [{"series": "on α-cristobalite SiO₂(101) with 4.9 single silanols per nm²: first ZnMe₂ binds at O–H and loses Me as CH₄; then H₂O replaces the grafted group's Me with OH, releasing CH₄; and in this step TiL₄ binds at the grafted group's O–H and loses L as HL", "what_changes": "the ligand L", "here": "OMe (monomer)"}, {"series": "on α-cristobalite SiO₂(101) with 4.9 single silanols per nm², at a grafted M–OH: Ti(OMe)₄ monomer binds at O–H and loses OMe as MeOH", "what_changes": "the hydroxide or amide that is grafted beneath", "here": "Zn(OH)"}], "method": {"slab": "The slab was cut from the bulk crystal, with two sheets of tetrahedra. Its lowest layers are held at the bulk's places, and their cut bonds are capped with H. Its top was annealed with the learned potential PET-MAD-S 1.6, and r²SCAN+rVV10 then chose among several forms. The cell has r²SCAN+rVV10's own lattice constants. For this record DFT relaxed all but the 40 held atoms of the slab's 114 (ZnSi₃₂H₁₆O₆₅), in a periodic cell of 12.86 by 12.86 Å at 99° (1.63 nm²) that is 27.5 Å high. Any DFT that went into making the slab beforehand, as for its lattice constants, was done in our DFT code, another plane-wave PAW code.", "dft": "Plane-wave PAW DFT in VASP 6.6.1, with a cutoff of 500 eV, the Γ point alone, Gaussian smearing of 0.01 eV and a dipole correction. Each gas is one molecule in a box, at the same cutoff. The PAW datasets are VASP's C_GW_new, H_GW, O_GW_new, Si, Ti_sv_GW and Zn_GW, whose projectors are applied in real space on slabs. Structures were converged on r²SCAN+rVV10's own forces, to 0.03 eV/Å unless a doubt says otherwise, by our optimiser, in which a learned potential only chooses the next point. Each energy is then a single point from a fresh start, with its total moment held at a whole number. Where a closed shell on a slab had orbitals that polarise easily, or a narrow gap, a start with opposed moments was tried too, and a triplet if that won, if the gap was narrow or, in r²SCAN+rVV10, if one atom had filled and empty levels close together. A molecule with a small gap was tried at other total moments. Other methods began from r²SCAN+rVV10's moments, and on a slab kept an open shell's total. The lowest state is given, and that search can miss a lower one. The values in HSE06-D3(BJ), rev-vdW-DF2 and RPBE are such single points on r²SCAN+rVV10's structures, and not those methods' own minima or saddles. RPBE has no dispersion term, so can put a state that dispersion binds, as it does a large adsorbed molecule, far too high. Short launches in RPBE start each run, seed its spins, and print the charges of r²SCAN+rVV10's orbitals, which they then hold still. Their energies and forces, of which VASP can warn, aren't used.", "search": "Paths were searched with the potential PET-MAD (PET-MAD-S 1.6, learned from r²SCAN without spin), with D3(BJ) added. From 2 choices of reacting atoms it relaxed 224 poses with the bonds half made, tried to climb from 32 of them to saddles, and drove the bonds from 20 other starts, and found 42 paths, repeats included. A second learned potential made 186 further searches for saddles and relaxed 200 poses of the adsorbed gas. The path that is given began as the second potential's proposal. 9 of the lowest paths were then tried in DFT. The record gives one that runs downhill from the gas if there is one, and otherwise the lowest, preferring those without side reactions. Each saddle has a negative curvature in DFT, and was followed down on both sides. A lower path, or another reaction altogether, may exist. Any barrier between the gas and the path's start wasn't searched for in DFT.", "zero_point_terms": "They are harmonic, from the vibrations of 12 atoms at and around the reacting bonds, with all the others held. Each is for r²SCAN+rVV10's own states, and needn't suit a method whose value is between others. None is given for a value whose free molecule isn't wholly among those atoms. DFT's are from central differences of 0.03 Å, which soften the turning of an X–H, so that a free H₂'s or HF's reads up to about 200i cm⁻¹. "}, "known_errors": ["This sort of step missed our check against measurements. Against 4 measured apparent activation energies, of silanes with silica's OH and of water with Al–CH₃, with zero-point terms added, r²SCAN+rVV10 was off by 0.27 eV on average (31% of their mean size), and too low in 2. On the same structures the error was 0.26 eV (30%) in HSE06-D3(BJ), 0.28 eV (33%) in rev-vdW-DF2, 0.48 eV (56%) in RPBE. Of 5 differences over 0.3 eV between those cases, r²SCAN+rVV10 had the right sign in 3, and was off by 0.45 eV (55%) on average. One reference was measured in supercritical CO₂, and one is our slope through two measured rates. No barrier of a metal precursor, or on a nitride, was checked. As a rough test of energies, one molecule's ligand exchanges in r²SCAN+rVV10 released this share of a whole cycle's measured heat, which includes the film's condensation: 72% for Al₂O₃. These checks, and any counts of repeated searches, are from calculations in our DFT code, another code. On our DFT code's structures for 81 cases, VASP's barriers and energies differed from that code's by a mean 0.016 eV in r²SCAN+rVV10 (1.4% of their mean size), by 0.009 eV or less in HSE06-D3(BJ) and RPBE (under 1%), and by 0.031 eV in rev-vdW-DF2 (3%). In the 38 quickest of 64 cases that were repeated whole, r²SCAN+rVV10's values differed by a median 0.013 eV (1%). But three of those searches ended with another path or site, and had values up to fourfold, or 1.5 eV, apart.", "In 97 random steps of this kind, searched with one potential, a second search with twice the tries found a path more than 0.1 eV lower, or one with no barrier, in 16, where barriers averaged 0.9 eV. Three slower ones hadn't ended, and neither search can find a mechanism that wasn't among its routes.", "In our DFT code, a finer k-mesh moved barriers and reaction energies by under 0.01 eV on average (under 1%), and by 0.17 eV at most.", "Energies are electronic ones, extrapolated to no smearing, with no zero-point, thermal or entropy terms and no spin–orbit coupling. They hold for this slab and coverage, and the slab's size wasn't varied for this case."], "doubts": ["Some of these results are doubtful; see the notes after them."], "reacting_bonds": {"site_and_mechanism": "at an OH bonded to one Zn, with that group's own hydrogen", "bonds_to_form": ["H114–O117", "Ti115–O113"], "bonds_to_break": ["O113–H114"], "bonds_free_to_break_or_stay": ["Ti115–O117"]}, "outcome": "One saddle was found on the path. The path's largest rise is from the path's start to the products apart.", "values": [{"quantity": "barrier", "definition": "The energy of the saddle less that of the path's start.", "eV": {"r²SCAN+rVV10": 0.81, "HSE06-D3(BJ)": 0.8, "rev-vdW-DF2": 0.75, "RPBE": 0.7}, "agreement": "The slab's 3 methods with dispersion span 0.06 eV, or 7% of r²SCAN+rVV10's value.", "zero_point_term_to_add_eV": {"r²SCAN+rVV10": -0.11}}, {"quantity": "saddle's energy from the gas", "definition": "The energy of the saddle less that of the reactants apart. It's negative where the saddle lies below the gas's level.", "eV": {"r²SCAN+rVV10": -1.02, "HSE06-D3(BJ)": -0.9, "rev-vdW-DF2": -0.78, "RPBE": 0.38}, "agreement": "The slab's 3 methods with dispersion agree on the sign, and span 0.24 eV, or 24% of r²SCAN+rVV10's value. RPBE, without dispersion, has the opposite sign to r²SCAN+rVV10."}, {"quantity": "reverse barrier", "definition": "The energy of the saddle less that of the path's end.", "eV": {"r²SCAN+rVV10": 0.47, "HSE06-D3(BJ)": 0.51, "rev-vdW-DF2": 0.45, "RPBE": 0.48}, "agreement": "The slab's 3 methods with dispersion span 0.06 eV, or 13% of r²SCAN+rVV10's value.", "zero_point_term_to_add_eV": {"r²SCAN+rVV10": -0.14}}, {"quantity": "largest rise", "definition": "Each method's own largest rise from one state to a later one, between the reactants and the products, among the states that it calculated. In r²SCAN+rVV10 it's from the path's start to the products apart.", "eV": {"r²SCAN+rVV10": 1.24, "HSE06-D3(BJ)": 1.06, "rev-vdW-DF2": 1.07, "RPBE": 0.7}, "agreement": "The slab's 3 methods with dispersion span 0.18 eV, or 15% of r²SCAN+rVV10's value.", "zero_point_term_to_add_eV": {"r²SCAN+rVV10": -0.05}}, {"quantity": "adsorption energy", "definition": "The energy of the path's start less that of the reactants apart. It's negative where the gas binds, before it reacts. Only places near the reacting sites were searched.", "eV": {"r²SCAN+rVV10": -1.84, "HSE06-D3(BJ)": -1.7, "rev-vdW-DF2": -1.53, "RPBE": -0.32}, "agreement": "The slab's 3 methods with dispersion agree on the sign, and span 0.31 eV, or 17% of r²SCAN+rVV10's value. RPBE, without dispersion, has the same sign as r²SCAN+rVV10."}, {"quantity": "reaction energy", "definition": "The energy of the products apart less that of the reactants apart. It's negative where the step releases energy. The surface after was relaxed from this path's end, and may not be in its lowest form.", "eV": {"r²SCAN+rVV10": -0.6, "HSE06-D3(BJ)": -0.64, "rev-vdW-DF2": -0.46, "RPBE": -0.06}, "agreement": "The slab's 3 methods with dispersion agree on the sign, and span 0.18 eV, or 30% of r²SCAN+rVV10's value. RPBE, without dispersion, has the same sign as r²SCAN+rVV10."}, {"quantity": "reaction energy to the lowest product found", "definition": "The same equation's energy, to the lowest product of a separate search over sites and conformers, which a learned potential proposed and DFT relaxed. No path to that product was calculated. This case's series take this value. Its route or site, before it relaxed: at an OH on Zn, with the proton of a neighbour, an OH bonded to one Si and one Zn, with the protons on and beside the graft free to move. In it O104 is bonded to Si81, Zn112 and Ti115; O105 is bonded to H109 and Si82; H109 is bonded to O105; O113 is bonded to H114, Zn112 and Ti115; H114 is bonded to O113; Ti115 is bonded to O122, O127, O132, O104 and O113. It's the lower of the two in r²SCAN+rVV10, but in RPBE the product of the plain reaction energy lies lower.", "eV": {"r²SCAN+rVV10": -0.84, "HSE06-D3(BJ)": -0.87, "rev-vdW-DF2": -0.64, "RPBE": 0.15}, "agreement": "The slab's 3 methods with dispersion agree on the sign, and span 0.23 eV, or 27% of r²SCAN+rVV10's value. RPBE, without dispersion, has the opposite sign to r²SCAN+rVV10."}, {"quantity": "reaction energy before anything leaves", "definition": "The energy of the path's end less that of the reactants apart.", "eV": {"r²SCAN+rVV10": -1.49, "HSE06-D3(BJ)": -1.41, "rev-vdW-DF2": -1.23, "RPBE": -0.1}, "agreement": "The slab's 3 methods with dispersion agree on the sign, and span 0.26 eV, or 17% of r²SCAN+rVV10's value. RPBE, without dispersion, has the same sign as r²SCAN+rVV10."}, {"quantity": "desorption energy of what leaves", "definition": "The energy of the products apart less that of the path's end. It includes the surface's relaxation afterwards, and no barrier to it was searched for.", "eV": {"r²SCAN+rVV10": 0.89, "HSE06-D3(BJ)": 0.77, "rev-vdW-DF2": 0.77, "RPBE": 0.04}, "agreement": "The slab's 3 methods with dispersion agree on the sign, and span 0.12 eV, or 13% of r²SCAN+rVV10's value. RPBE, without dispersion, has the same sign as r²SCAN+rVV10.", "zero_point_term_to_add_eV": {"r²SCAN+rVV10": -0.08}}], "rate_constants": {"about": "log₁₀ of rates in s⁻¹ over one saddle at one site, by harmonic transition-state theory. Each takes its method's energies, and r²SCAN+rVV10's quantum vibrations of the atoms that the zero-point terms cover, with those under 50 cm⁻¹ raised to that. The spread is that of the methods with dispersion. It isn't the whole error, since tunnelling, other paths, anharmonic motion and the other atoms' entropy are left out. None is given where a barrier is too low for the theory, or from a molecule that the method binds by under 3kT. They haven't been checked against measurements, and aren't rates of growth or etching.", "tables": [{"of": "From the path's start over the saddle. The molecule can desorb instead, so this doesn't rank gases by how readily they react. The products lie above this saddle, so the whole step can be far slower.", "rates": [{"celsius": 100, "log10_per_second": {"r²SCAN+rVV10": 3.0, "HSE06-D3(BJ)": 3.2, "rev-vdW-DF2": 3.9, "RPBE": 4.6}, "spread_in_decades": 0.9}, {"celsius": 200, "log10_per_second": {"r²SCAN+rVV10": 5.0, "HSE06-D3(BJ)": 5.2, "rev-vdW-DF2": 5.7, "RPBE": 6.3}, "spread_in_decades": 0.7}, {"celsius": 300, "log10_per_second": {"r²SCAN+rVV10": 6.4, "HSE06-D3(BJ)": 6.5, "rev-vdW-DF2": 6.9, "RPBE": 7.4}, "spread_in_decades": 0.5}, {"celsius": 400, "log10_per_second": {"r²SCAN+rVV10": 7.3, "HSE06-D3(BJ)": 7.4, "rev-vdW-DF2": 7.8, "RPBE": 8.2}, "spread_in_decades": 0.5}]}, {"of": "Backwards from the path's end over the saddle. The molecule can desorb instead, so this doesn't rank gases by how readily they react.", "rates": [{"celsius": 100, "log10_per_second": {"r²SCAN+rVV10": 8.1, "HSE06-D3(BJ)": 7.6, "rev-vdW-DF2": 8.4, "RPBE": null}, "spread_in_decades": 0.8}, {"celsius": 200, "log10_per_second": {"r²SCAN+rVV10": 9.1, "HSE06-D3(BJ)": 8.7, "rev-vdW-DF2": 9.3, "RPBE": null}, "spread_in_decades": 0.6}, {"celsius": 300, "log10_per_second": {"r²SCAN+rVV10": 9.7, "HSE06-D3(BJ)": 9.4, "rev-vdW-DF2": 9.9, "RPBE": null}, "spread_in_decades": 0.5}, {"celsius": 400, "log10_per_second": {"r²SCAN+rVV10": 10.2, "HSE06-D3(BJ)": 9.9, "rev-vdW-DF2": 10.3, "RPBE": null}, "spread_in_decades": 0.4}]}]}, "notes": ["In the search for the lowest product the protons around the graft could move. So its bridging O usually keeps an H, with a neighbouring group having lost one instead, and the graft can gain a further bond to the surface. The equation shows neither.", "HSE06-D3(BJ)'s exact exchange is on VASP's coarser grid (PRECFOCK = Fast). "], "states": {"about": "All of these are r²SCAN+rVV10's, unless a key names another method. An atom's number is its place in the cell, and a bonded neighbour is any atom within about 1.3 times the sum of the covalent radii, which at a saddle can be a mere contact. Energies count from the surface before the step, with any arriving gas far away. An imaginary wavenumber is from DFT's curvature along a direction that the optimiser's model gave, so its size is roughly a lower limit. Stiff vibrations are the harmonic ones above 1300 cm⁻¹, of the atoms around the reacting bonds alone. A slab's gap and edges are those of the whole thin slab at its k-points, surface states and underside included, so they aren't the material's own. Where a molecule has no bound empty level, its LUMO is a state of its box. The dipole is the whole cell's, and is positive where its positive end is on top. Bader's charges are from VASP's smooth valence density, in basins that critic2 found, and in tests lay up to 0.23 e from those of our DFT code (about 6% of Si's, and 10% of H's). ", "in_order": [{"state": "the surface before the step", "is": "a minimum", "lengths_Å": {"O113–H114": 0.96}, "stiff_vibrations_per_cm": [3832], "bonded_neighbours_Å": {"O113": "H114 0.96, Zn112 1.81", "H114": "O113 0.96"}, "bader_charges_e": {"O113": -1.28, "H114": 0.66}, "gap_eV": {"r²SCAN+rVV10": 5.6, "HSE06-D3(BJ)": 6.74}, "band_edges_from_the_vacuum_eV": {"r²SCAN+rVV10": {"highest_filled": -7.45, "lowest_empty": -1.85}, "HSE06-D3(BJ)": {"highest_filled": -8.38, "lowest_empty": -1.64}}, "dipole_e_Å": -0.08}, {"state": "the arriving gas", "is": "a molecule of TiC₄H₁₂O₄", "lengths_Å": {"Ti115–O117": 1.8}, "stiff_vibrations_per_cm": [1464, 1478, 1483, 2979, 3046, 3051], "bonded_neighbours_Å": {"Ti115": "O127 1.80, O132 1.80, O117 1.80, O122 1.80", "O117": "C116 1.40, Ti115 1.80"}, "bader_charges_e": {"Ti115": 2.24, "O117": -1.16}, "homo_lumo_gap_eV": {"r²SCAN+rVV10": 4.83, "HSE06-D3(BJ)": 6.11}}, {"state": "the path's start", "is": "a minimum", "energy_eV": -1.84, "lengths_Å": {"H114–O117": 2.54, "Ti115–O113": 2.05, "O113–H114": 0.97, "Ti115–O117": 1.81}, "stiff_vibrations_per_cm": [1449, 1463, 1478, 2964, 3030, 3069, 3738], "bonded_neighbours_Å": {"O113": "H114 0.97, Zn112 2.04, Ti115 2.05", "H114": "O113 0.97", "Ti115": "O132 1.80, O117 1.81, O127 1.88, O122 2.00, O113 2.05", "O117": "C116 1.40, Ti115 1.81"}, "bader_charges_e": {"O113": -1.31, "H114": 0.65, "Ti115": 2.27, "O117": -1.13, "sum over the atoms from the gas": 0.05}, "gap_eV": {"r²SCAN+rVV10": 4.27, "HSE06-D3(BJ)": 5.63}, "dipole_e_Å": 0.4, "other_bonds_since_the_reactants": "Zn112–O122 formed"}, {"state": "the saddle", "is": "a saddle", "energy_eV": -1.02, "lengths_Å": {"H114–O117": 1.24, "Ti115–O113": 1.93, "O113–H114": 1.19, "Ti115–O117": 2.04}, "angles_deg": {"O113–H114–O117": 141, "Ti115–O117–H114": 71, "H114–O113–Ti115": 77, "O117–Ti115–O113": 70}, "imaginary_wavenumber_per_cm": 1000, "stiff_vibrations_per_cm": [1457, 1474, 1483, 1812, 2984, 3057, 3091], "bonded_neighbours_Å": {"O113": "H114 1.19, Ti115 1.93, Zn112 1.97", "H114": "O113 1.19, O117 1.24, Ti115 2.02", "Ti115": "O132 1.78, O127 1.84, O113 1.93, O122 1.95, O117 2.04, H114 2.02", "O117": "H114 1.24, C116 1.42, Ti115 2.04"}, "bader_charges_e": {"O113": -1.25, "H114": 0.64, "Ti115": 2.26, "O117": -1.2}, "gap_eV": {"r²SCAN+rVV10": 3.65, "HSE06-D3(BJ)": 5.06}, "dipole_e_Å": 0.71, "other_bonds_since_the_reactants": "Zn112–O122 formed"}, {"state": "the path's end", "is": "a minimum", "energy_eV": -1.49, "lengths_Å": {"H114–O117": 0.97, "Ti115–O113": 1.75, "O113–H114": 2.2, "Ti115–O117": 2.25}, "stiff_vibrations_per_cm": [1369, 1449, 1477, 1484, 3034, 3122, 3146, 3688], "bonded_neighbours_Å": {"O113": "Ti115 1.75, Zn112 1.99", "H114": "O117 0.97", "Ti115": "O113 1.75, O132 1.80, O127 1.87, O122 1.98, O117 2.25", "O117": "H114 0.97, C116 1.44, Ti115 2.25"}, "bader_charges_e": {"O113": -1.14, "H114": 0.66, "Ti115": 2.23, "O117": -1.21}, "gap_eV": {"r²SCAN+rVV10": 4.14, "HSE06-D3(BJ)": 5.59}, "dipole_e_Å": 0.6, "other_bonds_since_the_reactants": "Zn112–O122 formed"}, {"state": "the surface after the step", "is": "a minimum", "lengths_Å": {"Ti115–O113": 1.74}, "bonded_neighbours_Å": {"O113": "Ti115 1.74, Zn112 1.98", "Ti115": "O113 1.74, O132 1.79, O127 1.85, O122 1.90"}, "bader_charges_e": {"O113": -1.1, "Ti115": 2.19}, "gap_eV": {"r²SCAN+rVV10": 4.43, "HSE06-D3(BJ)": 5.85}, "band_edges_from_the_vacuum_eV": {"r²SCAN+rVV10": {"highest_filled": -6.59, "lowest_empty": -2.16}, "HSE06-D3(BJ)": {"highest_filled": -7.5, "lowest_empty": -1.65}}, "dipole_e_Å": 0.73, "other_bonds_since_the_reactants": "Zn112–O122 formed"}, {"state": "the leaving gas", "is": "a molecule of CH₄O", "lengths_Å": {"H114–O117": 0.96}, "stiff_vibrations_per_cm": [1368, 1466, 1487, 1501, 2982, 3035, 3111, 3797], "bonded_neighbours_Å": {"H114": "O117 0.96", "O117": "H114 0.96, C116 1.42"}, "bader_charges_e": {"H114": 0.61, "O117": -1.16}, "homo_lumo_gap_eV": {"r²SCAN+rVV10": 6.39, "HSE06-D3(BJ)": 7.04}}]}, "structures": {"about": "Positions in Å of the reacting groups and the atoms that hold them, with the vacuum along +z. The slab is periodic in its plane, so two bonded atoms may be printed a cell apart. The minima and saddles are r²SCAN+rVV10's.", "the path's start": "Zn112 2.81 11.88 14.83; O113 3.17 13.79 15.43; H114 3.59 14.42 14.82; Ti115 4.44 13.31 16.96; C116 5.58 15.88 15.78; O117 5.19 14.94 16.73; H118 4.71 16.30 15.25; H119 6.11 16.71 16.25; H120 6.25 15.42 15.03; C121 3.55 10.47 17.38; O122 3.31 11.69 16.70; H123 3.67 10.66 18.45; H124 4.46 9.99 17.00; H125 2.71 9.79 17.23; C126 7.29 12.65 16.28; O127 5.90 12.33 16.30; H128 7.81 12.05 17.03; H129 7.45 13.71 16.48; H130 7.70 12.41 15.29; C131 4.61 14.23 19.79; O132 4.28 13.34 18.75; H133 5.13 15.11 19.39; H134 5.27 13.73 20.51; H135 3.70 14.55 20.31", "the saddle": "Zn112 2.76 11.86 14.89; O113 2.84 13.67 15.68; H114 3.43 14.69 15.78; Ti115 4.21 13.27 16.98; C116 5.32 15.90 15.72; O117 4.30 15.24 16.46; H118 4.95 16.88 15.40; H119 6.21 16.04 16.34; H120 5.59 15.33 14.82; C121 4.11 10.28 17.15; O122 3.46 11.48 16.73; H123 4.41 10.37 18.20; H124 5.00 10.09 16.53; H125 3.42 9.44 17.04; C126 7.23 13.10 16.47; O127 5.85 12.81 16.30; H128 7.80 12.17 16.52; H129 7.39 13.67 17.40; H130 7.59 13.69 15.62; C131 3.79 14.45 19.72; O132 4.23 13.55 18.73; H133 3.70 15.46 19.30; H134 4.52 14.46 20.54; H135 2.82 14.14 20.12", "the path's end": "Zn112 2.78 11.72 14.96; O113 2.58 13.59 15.58; H114 3.10 15.73 15.68; Ti115 3.82 13.55 16.81; C116 4.94 16.39 15.66; O117 3.84 15.74 16.31; H118 4.64 17.38 15.31; H119 5.73 16.50 16.40; H120 5.30 15.80 14.82; C121 4.42 10.64 17.35; O122 3.53 11.59 16.80; H123 4.63 10.88 18.40; H124 5.37 10.63 16.79; H125 3.98 9.64 17.30; C126 6.90 13.74 16.39; O127 5.56 13.37 16.14; H128 7.51 12.85 16.58; H129 6.97 14.41 17.25; H130 7.31 14.25 15.51; C131 2.73 14.80 19.35; O132 3.56 14.02 18.53; H133 2.64 15.81 18.95; H134 3.16 14.85 20.36; H135 1.73 14.35 19.42"}, "notes_on_the_results": {"doubts": ["The prepared hydroxide is metastable. "]}, "run_times": ["search for the lowest product with the learned potential PET-MAD and D3(BJ), 3 runs (119 to 135 atoms): 494 to 941 s each on 16 vCPUs (AMD EPYC).", "first guesses at the step's saddles with the learned potential PET-MAD and D3(BJ), 3 runs (119 to 135 atoms): 381 to 570 s each on 16 vCPUs (AMD EPYC).", "relaxations with a learned potential, and not DFT, 4 runs (114 to 135 atoms): 45 to 57 s each on one shared H100.", "checks of the proposed structures with the learned potential PET-MAD and D3(BJ), 4 runs (119 to 135 atoms): 53 to 472 s each on 8 vCPUs (AMD EPYC).", "r²SCAN+rVV10 relaxation in VASP, with the learned potential PET-MAD choosing the steps, 22 runs (112 to 135 atoms): 327 to 3,422 s each on 32 vCPUs (AMD EPYC, Intel Xeon).", "r²SCAN+rVV10 single point in VASP, after a rough start in RPBE, 25 runs (112 to 135 atoms): 272 to 1,486 s each on 32 vCPUs (AMD EPYC, Intel Xeon).", "r²SCAN+rVV10 relaxation of a molecule in VASP, with the learned potential PET-MAD choosing the steps, 5 runs (3 to 21 atoms): 65 to 6,990 s each on 8 vCPUs (AMD EPYC, Intel Xeon).", "r²SCAN+rVV10 single point of a molecule in VASP, after a rough start in RPBE, 5 runs (3 to 21 atoms): 86 to 286 s each on 8 vCPUs (AMD EPYC, Intel Xeon).", "search for the step's paths with the learned potential PET-MAD and D3(BJ) (135 atoms): 4,486 s on 16 vCPUs (AMD EPYC).", "searches for saddles and their ends with a learned potential, and not DFT, 3 runs (135 atoms): 31 to 378 s each on one shared H100.", "turning groups about their bonds, with no energies: 4 s on 4 vCPUs (AMD EPYC).", "r²SCAN+rVV10 search for saddles and their ends in VASP, with the learned potential PET-MAD choosing the steps (135 atoms): 17,537 s on 32 vCPUs (AMD EPYC).", "relaxations with the learned potential PET-MAD and D3(BJ), 2 runs (129 atoms): 175 to 253 s each on 16 vCPUs (AMD EPYC).", "rev-vdW-DF2 single point in VASP, after a rough start in RPBE, 6 runs (114 to 135 atoms): 274 to 1,134 s each on 16 vCPUs (AMD EPYC, Intel Xeon).", "RPBE single point in VASP, after a rough start in RPBE, 6 runs (114 to 135 atoms): 258 to 835 s each on 16 vCPUs (AMD EPYC, Intel Xeon).", "HSE06-D3(BJ) single point in VASP, after a rough start in RPBE, 6 runs (114 to 135 atoms): 542 to 18,704 s each on 32 vCPUs (AMD EPYC, Intel Xeon).", "rev-vdW-DF2 single point of a molecule in VASP, after a rough start in RPBE, 2 runs (6 to 21 atoms): 47 to 176 s each on 8 vCPUs (AMD EPYC).", "RPBE single point of a molecule in VASP, after a rough start in RPBE, 2 runs (6 to 21 atoms): 22 to 66 s each on 8 vCPUs (AMD EPYC, Intel Xeon).", "HSE06-D3(BJ) single point of a molecule in VASP, after a rough start in RPBE, 2 runs (6 to 21 atoms): 34 to 141 s each on 8 vCPUs (AMD EPYC, Intel Xeon).", "r²SCAN+rVV10 force constants by finite differences in VASP, 5 runs (114 to 135 atoms): 2,879 to 13,466 s each on 32 vCPUs (AMD EPYC, Intel Xeon).", "r²SCAN+rVV10 force constants by finite differences in VASP, 2 runs (6 to 21 atoms): 1,002 to 7,071 s each on 8 vCPUs (AMD EPYC, Intel Xeon)."]}